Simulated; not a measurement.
{"formula": "CuSbTeO6", "space_group": "P-31c", "property": "phonon spectrum", "method": {"name": "harmonic phonons by finite displacements in r²SCAN", "program": "Our DFT code for the forces and phonopy 4.13 for the interpolation, with our own scripts for the force constants and sums", "known_error": "In our tests of r²SCAN, 11 of 136 crystals with a measured structure had an imaginary mode, and in 7 crystals whose lowest mode was at 20i to 73i cm⁻¹, VASP's lay within 9 cm⁻¹ of it."}, "notes": ["The electrons are smeared by 0.15 eV, which weakens any anomaly that comes from the Fermi surface.", "The zone's boundary is listed only where a wave doubles the cell.", "r²SCAN can invent an imaginary mode in a magnetic metal: in our test it gave a stable ferromagnet (hcp Co) a large one, in two programs.", "The k-points can move a metal's low modes far: in our tests a denser mesh raised one by half in one metal, and made a large imaginary one real in another.", "The spectrum is that of this magnetic state, and weak moments that the real metal lacks could hide an instability.", "A negative frequency is an imaginary one.", "The values leave out spin–orbit coupling.", "The remaining notes are on the crystal's structure and ground state.", "r²SCAN binds monovalent Cu in oxides too weakly against divalent Cu and the metal, by about 0.1 eV for each Cu atom in our test against measurement. So it makes Cu₂O unstable against CuO and Cu, though the real one is stable.", "Without a U, r²SCAN can turn an insulating oxide or halide with moments into a metal.", "r²SCAN can give a metal moments that are too large, or that the real one lacks, and can choose the wrong order."], "caution": "Some of these results are doubtful; see the notes after them.", "structure": {"cell": {"a": 5.221, "c": 9.278}, "sites": [["Cu", "2b", 0, 0, 0], ["Sb", "2c", "1/3", "2/3", 0.25], ["Te", "2d", "2/3", "1/3", 0.25], ["O", "12i", 0.0069, 0.3632, 0.6347]], "relaxed_in": "r²SCAN", "starting_structure": "a calculated one from the Alexandria database"}, "values": {"has_imaginary_modes": null, "highest_frequency_cm-1": 625, "optical_frequencies_at_gamma_cm-1": [-23, -23, 73, 73, 82, 82, 83, 89, 104, 120, 137, 213, 213, 238, 252, 252, 270, 300, 300, 309, 309, 317, 317, 325, 335, 335, 339, 482, 482, 491, 491, 503, 503, 511, 511, 520, 527, 527, 540, 550, 550, 551, 559, 566, 586, 586, 592, 597, 598, 598, 625], "frequencies_at_zone_boundary_cm-1": {"A": [-15, -15, -15, -15, 67, 67, 77, 77, 77, 77, 94, 94, 128, 128, 230, 230, 230, 230, 254, 254, 305, 305, 305, 305, 328, 328, 328, 328, 333, 333, 487, 487, 487, 487, 509, 509, 509, 509, 530, 530, 534, 534, 534, 534, 548, 548, 592, 592, 595, 595, 595, 595, 606, 606], "M": [51, 65, 66, 70, 75, 77, 78, 81, 85, 106, 114, 118, 190, 198, 207, 212, 218, 226, 240, 246, 266, 269, 273, 277, 291, 303, 337, 348, 374, 395, 476, 485, 487, 491, 504, 505, 505, 514, 515, 540, 541, 541, 542, 544, 562, 568, 579, 581, 594, 595, 603, 609, 618, 620], "L": [65, 65, 70, 70, 75, 75, 77, 77, 99, 99, 110, 110, 193, 193, 205, 205, 224, 224, 248, 248, 264, 264, 278, 278, 294, 294, 343, 343, 386, 386, 481, 481, 491, 491, 498, 498, 511, 511, 525, 525, 544, 544, 551, 551, 559, 559, 577, 577, 597, 597, 610, 610, 616, 616]}, "dispersion_cm-1": {"(ζ, 0, 0)": {"ζ = 0": [-23, -23, 0, 0, 0, 73, 73, 82, 82, 83, 89, 104, 120, 137, 213, 213, 238, 252, 252, 270, 300, 300, 309, 309, 317, 317, 325, 335, 335, 339, 482, 482, 491, 491, 503, 503, 511, 511, 520, 527, 527, 540, 550, 550, 551, 559, 566, 586, 586, 592, 597, 598, 598, 625], "ζ = 1/4*": [9, 54, 58, 70, 70, 75, 78, 80, 84, 102, 114, 116, 118, 132, 211, 220, 226, 247, 251, 264, 274, 287, 292, 295, 296, 313, 329, 342, 358, 375, 483, 486, 492, 493, 501, 504, 506, 508, 522, 526, 537, 540, 545, 547, 550, 564, 579, 585, 592, 595, 599, 600, 614, 617], "ζ = 1/2": [51, 65, 66, 70, 75, 77, 78, 81, 85, 106, 114, 118, 190, 198, 207, 212, 218, 226, 240, 246, 266, 269, 273, 277, 291, 303, 337, 348, 374, 395, 476, 485, 487, 491, 504, 505, 505, 514, 515, 540, 541, 541, 542, 544, 562, 568, 579, 581, 594, 595, 603, 609, 618, 620]}, "(ζ, ζ, 0)": {"ζ = 0": [-23, -23, 0, 0, 0, 73, 73, 82, 82, 83, 89, 104, 120, 137, 213, 213, 238, 252, 252, 270, 300, 300, 309, 309, 317, 317, 325, 335, 335, 339, 482, 482, 491, 491, 503, 503, 511, 511, 520, 527, 527, 540, 550, 550, 551, 559, 566, 586, 586, 592, 597, 598, 598, 625], "ζ = 1/3*": [62, 62, 74, 74, 77, 79, 91, 91, 119, 119, 119, 132, 175, 175, 194, 194, 204, 236, 250, 250, 268, 268, 280, 294, 304, 304, 316, 316, 383, 403, 477, 484, 488, 488, 504, 504, 512, 514, 514, 519, 538, 538, 554, 564, 565, 565, 579, 579, 593, 593, 607, 611, 620, 620], "ζ = 1/2": [51, 65, 66, 70, 75, 77, 78, 81, 85, 106, 114, 118, 190, 198, 207, 212, 218, 226, 240, 246, 266, 269, 273, 277, 291, 303, 337, 348, 374, 395, 476, 485, 487, 491, 504, 505, 505, 514, 515, 540, 541, 541, 542, 544, 562, 568, 579, 581, 594, 595, 603, 609, 618, 620]}, "(0, 0, ζ)": {"ζ = 0": [-23, -23, 0, 0, 0, 73, 73, 82, 82, 83, 89, 104, 120, 137, 213, 213, 238, 252, 252, 270, 300, 300, 309, 309, 317, 317, 325, 335, 335, 339, 482, 482, 491, 491, 503, 503, 511, 511, 520, 527, 527, 540, 550, 550, 551, 559, 566, 586, 586, 592, 597, 598, 598, 625], "ζ = 1/4*": [-21, -21, -8, -8, 36, 74, 74, 80, 80, 85, 87, 101, 122, 134, 218, 218, 243, 244, 244, 265, 302, 302, 307, 307, 321, 321, 328, 333, 333, 338, 483, 483, 490, 490, 505, 505, 511, 511, 523, 528, 528, 541, 542, 544, 544, 555, 580, 590, 590, 595, 596, 598, 598, 620], "ζ = 1/2": [-15, -15, -15, -15, 67, 67, 77, 77, 77, 77, 94, 94, 128, 128, 230, 230, 230, 230, 254, 254, 305, 305, 305, 305, 328, 328, 328, 328, 333, 333, 487, 487, 487, 487, 509, 509, 509, 509, 530, 530, 534, 534, 534, 534, 548, 548, 592, 592, 595, 595, 595, 595, 606, 606]}}, "density_of_states": {"bin_width_cm-1": 40, "percent_of_modes": [1, 12, 8, 3, 2, 6, 8, 8, 4, 3, 0, 1, 15, 12, 10, 7], "percent_imaginary": 0.1}, "mean_frequency_cm-1": null, "zero_point_energy_meV_per_atom": null, "vibrational_entropy_J_per_K_mol_atoms": null, "isochoric_heat_capacity_J_per_K_mol_atoms": null}, "ground_state": {"method": "r²SCAN", "program": "our DFT code", "energy_above_hull_meV_per_atom": 121, "magnetic_order": "ferromagnetic", "kind_of_order_is_decided_in_this_method": false}, "notes_on_the_results": {"notes": ["The force constants are from frozen waves at 4 distinct wavevectors, on a superlattice that is at least 10 Å across. The softest waves were calculated again with more k-points. One more wave was calculated, where the interpolation was imaginary. One further wave was calculated apart, and the interpolation doesn't use it.", "It isn't settled whether any mode is imaginary. The lowest calculated mode is 23i cm⁻¹ at Γ. That mode's stiffness is within the calculation's noise of zero. It has 36% of its kinetic energy on Te, 35% on Sb and 29% on O, and moves the atoms mostly perpendicular to c.", "The sums over the modes don't count as values, since they need every mode to be real, which is in doubt. With every imaginary mode, which is 0.1% of all, taken as a real one of the same size, the sums over the zone give a mean frequency of 350 cm⁻¹, a zero-point energy of 65.1 meV per atom, and at 298 K an entropy of 21.2 and a heat capacity of 19.1 J/(K·mol of atoms). The lowest gap in the spectrum runs from 405 to 476 cm⁻¹.", "It's calculated as a metal, without LO–TO splitting, so if the real crystal has a gap, the top of each band of modes may be too low.", "The forces are those of its calculated ferromagnetic order at 0 K.", "The dispersion's lines are in the reciprocal axes of the conventional cell, and run from Γ up to the wave that doubles the primitive cell. A point with * is interpolated, which is least sure for the lowest branches, and can make a real mode imaginary. Here the interpolation may well make the lowest modes too soft.", "The remaining notes are on the crystal's structure and ground state.", "The magnetic order is undecided, since the lowest states are too close to rank with confidence."]}, "run_times": {"this_property": ["Our DFT code, r²SCAN single point, 93 runs (spin-polarised): from 22 s (18 atoms, 192 k-points) to 13 min (108 atoms, 30 k-points) on 16 vCPUs, summing to 6.3 h.", "phonopy, phonon spectrum and thermal properties from given force constants (18 atoms): 3 s on 4 vCPUs (AMD EPYC).", "phonopy, phonon density of states from given force constants (18 atoms): 3 s on 4 vCPUs (AMD EPYC).", "phonopy, phonon dispersion from given force constants (18 atoms): 2 s on 4 vCPUs (AMD EPYC).", "Together these used 101 vCPU-hours."]}}